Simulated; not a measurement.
{"formula": "Ag2InGaO4", "space_group": "P-3m1", "property": "elastic stiffness", "method": {"name": "r²SCAN, from the stresses under strains of about 1% with the atoms relaxed, at 0 K", "program": "dft", "known_error": "In our tests of r²SCAN on semiconductors and insulators without moments, the bulk modulus was typically 6% from the measured one (167 crystals), and the shear modulus 4%, mostly too high (57)."}, "notes": ["The constants are the independent ones, in Voigt's notation, with x along a and y in the plane of a and b.", "The first three moduli are a polycrystal's, as Hill's means of Reuss's and Voigt's bounds, and they give the sound speeds and the Debye temperature. The hydrostatic bulk modulus is a single crystal's, in the limit of zero pressure. The minimum conductivity is Cahill's estimate of what vibrations alone would carry in the same solid fully disordered, at high temperature, and isn't the crystal's.", "An elastically stable crystal can still have unstable vibrations.", "The remaining notes are on the crystal's structure and ground state.", "r²SCAN puts Cu's and Ag's filled d levels too high, so such a compound's gap is typically 0.8 to 1.5 eV too narrow, and can close."], "caution": "Some of these results are doubtful; see the notes after them.", "structure": {"cell": {"a": 3.129, "c": 12.581}, "sites": [["Ag", "2d", "1/3", "2/3", 0.2575], ["In", "1a", 0, 0, 0], ["Ga", "1b", 0, 0, 0.5], ["O", "2d", "1/3", "2/3", 0.0915], ["O", "2d", "1/3", "2/3", 0.4242]], "relaxed_in": "r²SCAN", "starting_structure": "a calculated one from the Open Quantum Materials Database"}, "values": {"bulk_modulus_GPa": 139, "shear_modulus_GPa": 35.5, "young_modulus_GPa": 98.1, "poisson_ratio": 0.38, "elastically_stable": true, "elastic_constants_GPa": {"C11": 198, "C12": 89.0, "C13": 85.4, "C33": 384, "C44": 10.6, "C14": -1.6}, "density_g_per_cm3": 7.23, "hydrostatic_bulk_modulus_GPa": 134, "bulk_modulus_bounds_GPa": [134, 144], "shear_modulus_bounds_GPa": [21.2, 49.8], "universal_anisotropy_index": 6.8, "bulk_over_shear_modulus": 3.92, "young_moduli_along_x_y_z_GPa": [151, 151, 333], "linear_compressibilities_along_x_y_z_per_TPa": [3.13, 3.13, 1.21], "longitudinal_sound_speed_km_per_s": 5.08, "transverse_sound_speed_km_per_s": 2.22, "mean_sound_speed_km_per_s": 2.5, "debye_temperature_K": 314, "minimum_lattice_thermal_conductivity_W_per_m_K": 0.94}, "ground_state": {"method": "r²SCAN", "program": "dft", "energy_above_hull_meV_per_atom": 49, "magnetic_order": "none"}, "notes_on_the_results": {"notes": ["The crystal is so anisotropic that its polycrystal's shear modulus, and what follows from that, is only a rough guide."]}, "run_times": {"this_property": ["r²SCAN relaxation in a fixed cell for the elastic constants, 4 runs (8 atoms, 676 k-points): from 9 s (3 steps) to 26 s (4 steps) on 16 vCPUs, summing to 62 s.", "r²SCAN relaxation in a fixed cell for the elastic constants (8 atoms, 676 k-points, 3 steps): 33 s on 4 vCPUs (Intel Xeon 6975P-C).", "Together these used 19 vCPU-minutes."]}}